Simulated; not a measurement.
{"defect": "Zn in place of Hf", "place": "2.5 Å into the amorphous HfO₂ from interface 1, amorphous InGaZn₄O₇ under amorphous HfO₂", "stack": "amorphous HfO₂ on amorphous InGaZn₄O₇", "series": ["Zn on the Hf site of amorphous HfO₂ in a stack of amorphous HfO₂ on amorphous InGaZn₄O₇, by its depth at interface 1, amorphous InGaZn₄O₇ under amorphous HfO₂"], "model": "The clean cell has 263 atoms and is 11.0 × 11.0 Å in the plane. It repeats 14 Å of amorphous InGaZn₄O₇ and 12 Å of amorphous HfO₂, with no vacuum. The periodic stack has 14 Å of amorphous InGaZn₄O₇ and 12 Å of amorphous HfO₂, with two abrupt interfaces and no hydrogen. Both glasses were melted and quenched together, with walls to keep their cations from mixing, on the learned potential NEP89, and then annealed on the learned potential PET-MAD, while a restraint kept the layers from polarising along the normal. This one was chosen from 10 that r²SCAN relaxed, by their energies, gaps, built-in fields and odd coordinations. r²SCAN aged it by keeping whichever of 560 local disturbances lowered it, and relaxed its atoms and its period at a fixed area. It is one model of many possible local structures.", "method": "Plane-wave PAW DFT in our DFT code, with waves that fade out about a cutoff of 510 eV and end at 561, the one k-point (¼, ¼, ¼) and 0.01 eV of Gaussian smearing. The meta-GGA r²SCAN and the screened hybrid HSE06 each relaxed all the atoms, at a fixed lattice. The learned potential PET-MAD, which knows no charge, relaxed 98 starts near this site and proposed 33 forms. Rough neutral single points, and then the relaxed states' orbitals, suggested which charges could be stable with the Fermi level between about 0.0 and 4.1 eV on HSE06's scale below. No charge past ±4 was tried, nor past ±2 in a cell that differs from the clean one only by an O atom or an added H. r²SCAN relaxed the likeliest forms, and some that were built by rule, with the charge +4, +3, +2, +1, 0, −1 or −2. In each charge that it held, it also relaxed any new form among the lowest two that another learned potential found from those forms and 32 or more distortions. That search had two rounds, whose starts and forms are counted together, repeats included. The second had more and other distortions, and handed up to twice as many forms to r²SCAN. HSE06 relaxed the lowest of them and further starts, with the charge +2, +1, 0, −1 or −2. Each charge's lowest state was then solved again, in every functional, with a free spin and a search for lower electronic states. A charge counts only if it stays at the defect. Its periodic images are removed by this study's own solution of Komsa and Pasquarello's model, with a Gaussian charge and a fitted dipole between layers of calculated permittivity, lined up at the far atoms. As a check, HSE06 relaxed each state again in a cell of twice the area, without that search. A layer's band edges are calculated apart, in the same functional on a k-mesh, and lined up by the potential at its inner atoms. They are the bulk material's, and lack a thin layer's confinement, though a monolayer's are those of the lone sheet. A crystal's have r²SCAN's shift from spin–orbit coupling, which nothing else has, and a glass's lie in the tails of its bands. No energy has vibrations or temperature.", "known_errors": "Against 10 measured levels of dangling bonds at Si and SiC under SiO₂, HSE06 was 0.58 eV off on average (28% of the gap). That failed our check, as it did no better between like cases than predicting no change. On Si its +1/0 levels were on average 0.31 eV too low (28%), and its 0/−1 levels 0.13 eV too high (12%). On SiC those of a C adatom over a second-layer C, which may not be the measured centre, were 2.01 eV too high (62%). Against 46 measured levels of main-group defects in bulk crystals, placed in the middle of such stacks' channels, HSE06 gave a value for 43, and was 0.13 eV off on average (7% of the gap). That missed our marks, but beat predicting no change between like cases. Against 24 measured levels of transition metals placed likewise, HSE06 was 0.18 eV off on average (13% of the gap). That passed our check. Against 9 measured levels in insulators, which are less surely assigned, HSE06 gave a value for 7, and was 0.54 eV off on average (8% of the insulator's calculated gap), mostly too low. That missed our marks, but beat predicting no change between like cases. Against 36 measured valence offsets at insulators, HSE06 was 0.73 eV off on average (36% of their size), mostly too low. That missed our marks, but beat predicting no change between like cases. HSE06's isotropic hyperfine couplings were a median of 22% from 9 measured ones. That missed our marks, but beat predicting no change between like cases. A 4×4 k-mesh moved r²SCAN's formation energies of seven defects by up to 0.03 eV (about 1%) in a stack on Si that is 12 Å wide, and a Si vacancy's by 0.18 eV (about 5%) in one of 11 Å. The search for forms had one round unless the method says two, and it can miss a lower one, above all in a glass. After one round, a harder search put some charge over 0.1 eV lower in r²SCAN in 18 of 70 random defects, by 0.55 eV on average (19% of those formation energies) and up to 1.3. After two, a third round did so in 8 of 50 others, by 0.47 eV on average (23% of those formation energies) and up to 1.0. A state with fewer than two unpaired electrons had our DFT code's light search for lower electronic states, and its standard one lowered none of 180 such states. In 139 defects, VASP's r²SCAN levels on the same structures differed by 0.02 eV on average (0.8% of the first layer's HSE06 gap).", "notes": ["In charge −1 the atoms ended in different forms in HSE06 and r²SCAN, so part of their difference is one of structure.", "In HSE06's charge +2 the stack's own anions have bonded to each other (O77–O136 and O213–O258), which takes two holes. A level that makes such a bond may be the stack's own, and the search reaches it beside only some defects.", "In HSE06's charge +2 the atoms that have moved or rebonded reach nearly or right across the cell, so that form may need its own periodic images. ", "The defect may have further levels in its own layer's wider gap, since a charge whose orbital lies in the bands of amorphous InGaZn₄O₇ can't be kept on it here.", "In HSE06 the valence band of amorphous HfO₂ reaches into the gap of amorphous InGaZn₄O₇, to 0.22 eV, so a level or a Fermi level under that lies in that band."], "conventions": "Edges, levels and orbitals count from each functional's own valence edge of amorphous InGaZn₄O₇, where that layer comes nearest to the defect. A formation energy has the Fermi level there, and exchanges atoms with hcp Zn and hcp Hf. A solid element has its r²SCAN structure, a dense k-mesh, and no spin unless it's Cr, Mn, Fe, Co or Ni. A hybrid's energy for a metal is a doubtful zero, as the program often warned there of an unstable state, and its search lowered Co and Ni by 0.1 to 0.3 eV an atom. Atoms keep their numbers in the clean stack. The near atoms' places count from the defect's centre, with z across the layers. Each is at its periodic image nearest that, so a bond may cross the cell's edge. An IAO charge is an atom's charge in our DFT code's intrinsic atomic orbitals. A distortion includes any shift of whole layers against each other, which so small a cell can exaggerate.", "the_site_in_the_clean_stack_in_HSE06": {"atoms": [{"atom": "Hf182", "bonds_angstrom": ["O 1.971", "O 2.056", "O 2.090", "O 2.216", "O 2.221", "O 2.223", "O 2.524"], "iao_charge": 1.56}]}, "band_edges_eV": {"HSE06": {"amorphous InGaZn₄O₇": {"valence": 0.0, "conduction": 2.47}, "amorphous HfO₂": {"valence": 0.22, "conduction": 5.78}}, "HISS": {"amorphous InGaZn₄O₇": {"valence": 0.0, "conduction": 3.4}, "amorphous HfO₂": {"valence": 0.26, "conduction": 6.62}}, "TASK": {"amorphous InGaZn₄O₇": {"valence": 0.0, "conduction": 2.25}, "amorphous HfO₂": {"valence": 0.05, "conduction": 5.36}}, "r²SCAN": {"amorphous InGaZn₄O₇": {"valence": 0.0, "conduction": 1.32}, "amorphous HfO₂": {"valence": 0.09, "conduction": 4.54}}}, "lowest held charges as the Fermi level rises through the gap of amorphous InGaZn₄O₇": {"HSE06": ["+2", "−2"], "HISS": ["+2", "−2"], "TASK": ["+2", "0", "−2"], "r²SCAN": ["+2", "−2"]}, "charge_transition_levels": [{"charges": "+2/+1", "eV": {"HSE06": 2.29, "HISS": 2.74, "TASK": 0.93, "r²SCAN": 1.17}, "against amorphous InGaZn₄O₇": {"in the gap": ["HSE06", "HISS", "TASK", "r²SCAN"]}, "in_HSE06": {"both_charges_can_be_the_lowest": false, "mass_weighted_distortion_angstrom_root_u": 22.3, "note": "The two charges differ in their bonds, so the distortion and any relaxation energy include that rebonding, which may have a barrier.", "from the edges of amorphous InGaZn₄O₇, eV": {"over_valence": 2.29, "under_conduction": 0.18}, "from the edges of amorphous HfO₂, eV": {"over_valence": 2.07, "under_conduction": 3.48}}}, {"charges": "+2/−2", "eV": {"HSE06": 1.75, "HISS": 2.25, "TASK": 0.65, "r²SCAN": 0.78}, "against amorphous InGaZn₄O₇": {"in the gap": ["HSE06", "HISS", "TASK", "r²SCAN"]}, "in_HSE06": {"both_charges_can_be_the_lowest": true, "mass_weighted_distortion_angstrom_root_u": 24.7, "note": "The two charges differ in their bonds, so the distortion and any relaxation energy include that rebonding, which may have a barrier.", "from the edges of amorphous InGaZn₄O₇, eV": {"over_valence": 1.75, "under_conduction": 0.73}, "from the edges of amorphous HfO₂, eV": {"over_valence": 1.52, "under_conduction": 4.03}}}, {"charges": "+1/0", "eV": {"HSE06": 1.24, "HISS": 1.79, "TASK": 0.18, "r²SCAN": 0.41}, "against amorphous InGaZn₄O₇": {"in the gap": ["HSE06", "HISS", "TASK", "r²SCAN"]}, "in_HSE06": {"both_charges_can_be_the_lowest": false, "mass_weighted_distortion_angstrom_root_u": 9.7, "note": "The two charges differ in their bonds, so the distortion and any relaxation energy include that rebonding, which may have a barrier.", "from the edges of amorphous InGaZn₄O₇, eV": {"over_valence": 1.24, "under_conduction": 1.23}, "from the edges of amorphous HfO₂, eV": {"over_valence": 1.02, "under_conduction": 4.53}, "at the fixed atoms of charge +1": {"vertical_level_eV": 2.88, "relaxation_energy_eV": 1.64}, "eV in a cell of twice the area": 1.28}}, {"charges": "0/−1", "eV": {"HSE06": 1.92, "HISS": 2.3, "TASK": 1.02, "r²SCAN": 0.84}, "against amorphous InGaZn₄O₇": {"in the gap": ["HSE06", "HISS", "TASK", "r²SCAN"]}, "in_HSE06": {"both_charges_can_be_the_lowest": false, "mass_weighted_distortion_angstrom_root_u": 19.2, "note": "The two charges differ in their bonds, so the distortion and any relaxation energy include that rebonding, which may have a barrier.", "from the edges of amorphous InGaZn₄O₇, eV": {"over_valence": 1.92, "under_conduction": 0.55}, "from the edges of amorphous HfO₂, eV": {"over_valence": 1.7, "under_conduction": 3.86}, "eV in a cell of twice the area": 1.93}}, {"charges": "−1/−2", "eV": {"HSE06": 1.52, "HISS": 2.17, "TASK": 0.46, "r²SCAN": 0.71}, "against amorphous InGaZn₄O₇": {"in the gap": ["HSE06", "HISS", "TASK", "r²SCAN"]}, "in_HSE06": {"both_charges_can_be_the_lowest": false, "mass_weighted_distortion_angstrom_root_u": 16.0, "note": "The two charges differ in their bonds, so the distortion and any relaxation energy include that rebonding, which may have a barrier.", "from the edges of amorphous InGaZn₄O₇, eV": {"over_valence": 1.52, "under_conduction": 0.95}, "from the edges of amorphous HfO₂, eV": {"over_valence": 1.3, "under_conduction": 4.26}, "at the fixed atoms of charge −1": {"vertical_level_eV": 3.25, "relaxation_energy_eV": 1.73}, "at the fixed atoms of charge −2": {"vertical_level_eV": 0.34, "relaxation_energy_eV": 1.18}, "eV in a cell of twice the area": 1.48}}], "U = E(q+1) + E(q−1) − 2E(q), in eV, by q": {"+1": {"HSE06": -1.05, "HISS": -0.94, "TASK": -0.75, "r²SCAN": -0.77}, "0": {"HSE06": 0.68, "HISS": 0.51, "TASK": 0.84, "r²SCAN": 0.43}, "−1": {"HSE06": -0.4, "HISS": -0.13, "TASK": -0.56, "r²SCAN": -0.13}}, "charge_states": [{"charge": "+2", "formation_energy_eV": {"HSE06": 5.65, "HISS": 5.22, "r²SCAN": 7.77}, "in_HSE06": {"net_spin_moment_mu_B": 0, "atoms": [{"atom": "Zn264", "bonds_angstrom": {"O210": 1.955, "O199": 1.985, "O213": 2.085, "O117": 2.111}, "bond_angles_degrees": [79.9, 83.0, 93.9, 97.3, 155.6, 166.0], "iao_charge": 1.52}, {"atom": "Zn24", "bonds_angstrom": {"O84": 1.988, "O129": 1.995, "O236": 2.007, "O78": 2.177}, "bond_angles_degrees": [83.5, 85.8, 95.2, 97.4, 110.5, 152.0], "iao_charge": 1.51, "iao_charge_in_the_clean_stack": 1.5}, {"atom": "O68", "bonds_angstrom": {"Zn36": 1.951, "Zn29": 1.955, "In20": 2.113}, "bond_angles_degrees": [94.1, 97.9, 120.4], "iao_charge": -1.18, "iao_charge_in_the_clean_stack": -1.2}, {"atom": "Zn29", "bonds_angstrom": {"O191": 1.94, "O68": 1.955, "O116": 2.061, "O122": 2.185}, "bond_angles_degrees": [82.9, 95.0, 107.1, 110.0, 118.7, 136.0], "iao_charge": 1.49, "iao_charge_in_the_clean_stack": 1.49}, {"atom": "O243", "bonds_angstrom": {"Hf175": 2.097, "Hf174": 2.135, "Hf150": 2.354}, "bond_angles_degrees": [99.7, 101.1, 140.0], "iao_charge": -0.91, "iao_charge_in_the_clean_stack": -0.95}, {"atom": "Zn36", "bonds_angstrom": {"O68": 1.951, "O190": 2.059, "O220": 2.077, "O97": 2.084}, "bond_angles_degrees": [77.9, 86.1, 103.6, 107.3, 131.4, 158.2], "iao_charge": 1.48, "iao_charge_in_the_clean_stack": 1.49}, {"atom": "Zn37", "bonds_angstrom": {"O117": 1.95, "O137": 2.009, "O127": 2.034, "O220": 2.084}, "bond_angles_degrees": [100.0, 102.9, 107.8, 110.1, 111.4, 123.7], "iao_charge": 1.48, "iao_charge_in_the_clean_stack": 1.5}, {"atom": "O210", "bonds_angstrom": {"Zn264": 1.955, "Hf175": 2.043, "Hf158": 2.092}, "bond_angles_degrees": [102.8, 108.6, 148.4], "iao_charge": -0.93, "iao_charge_in_the_clean_stack": -0.84}], "new_bonds_angstrom": {"Zn26–O256": 2.14, "O77–O136": 1.43, "O82–Hf176": 2.19, "O108–Hf152": 2.43, "O115–Hf177": 2.83, "O117–Zn264": 2.11, "O131–Hf175": 2.31, "Hf150–O243": 2.35, "Hf158–O210": 2.09, "Hf162–O185": 2.21, "Hf172–O250": 2.29, "Hf179–O198": 2.25, "Hf181–O237": 2.18, "O199–Zn264": 1.99, "O210–Zn264": 1.95, "O213–O258": 1.44, "O213–Zn264": 2.09}, "broken_bonds_angstrom": {"Zn24–O68": 2.58, "Zn29–O243": 2.54, "Zn36–O243": 2.41, "Zn37–O210": 3.31, "O70–Hf153": 3.09, "O131–Hf162": 3.06, "O136–Hf161": 3.03, "Hf146–O237": 3.19, "Hf150–O196": 2.93, "Hf172–O251": 3.18, "Hf176–O185": 3.62, "Hf179–O237": 3.37}, "largest_move_of_a_host_atom_angstrom": {"within 5 Å": 1.12, "beyond": 0.86}, "included_correction_for_periodic_images_eV": 0.05, "near_atoms_angstrom": {"Zn264": [-0.55, -0.41, 0.05], "O210": [-1.14, 1.41, -0.33], "O213": [-0.07, 0.51, 1.86], "O199": [0.48, -2.08, 0.35], "O117": [-0.29, -0.92, -1.98], "O81": [2.3, 0.93, -0.93], "Zn32": [1.59, -0.43, -2.35], "Hf158": [-1.39, 2.43, 1.48], "O125": [2.51, -1.02, 1.77], "O233": [-2.28, -1.42, 1.83], "Hf167": [0.04, -2.95, -1.48], "O192": [-1.8, -2.95, -0.65], "O77": [-3.22, 1.0, 1.13], "Zn37": [-1.43, -0.04, -3.3], "Hf154": [3.55, 0.33, 0.57], "O136": [-3.62, -0.09, 0.31], "Hf175": [-1.51, 2.86, -1.72], "O190": [1.31, 1.28, -3.51], "O243": [0.49, 3.4, -2.05], "Hf174": [2.41, 2.49, -2.27], "O127": [-3.29, -0.7, -2.79], "O220": [-1.42, 2.01, -3.66], "O129": [-1.16, -3.53, -3.1], "Hf150": [0.9, 4.76, -0.17], "O137": [-0.81, -0.97, -4.97], "O191": [0.75, -4.87, -1.63], "Zn36": [0.33, 2.86, -4.39], "O236": [-2.46, 4.61, -2.16], "O116": [2.63, 4.18, -3.77], "O122": [1.24, -3.88, -4.83], "O78": [-3.93, -4.18, -3.01], "Zn29": [1.04, 5.46, -3.43], "O97": [1.63, 2.26, -5.9], "Zn24": [-2.11, -5.17, -3.71], "O68": [-0.08, 4.72, -4.85], "O84": [-3.03, 4.75, -5.1], "In20": [0.88, -5.35, -6.49]}}, "higher_forms_without_the_electronic_search": {"r²SCAN": [{"eV_higher": 0.56, "net_spin_moment_mu_B": 0, "new_bonds_angstrom": {"O77–O136": 1.48, "O81–O213": 1.49, "O81–Zn264": 2.13, "O94–Hf153": 2.47, "O117–Zn264": 2.05, "O133–Hf144": 2.37, "O136–Hf164": 2.31, "Hf154–O213": 2.22, "Hf158–O200": 2.64, "Hf158–O210": 2.1, "Hf171–O202": 2.75, "Hf174–O213": 2.13, "O199–Zn264": 1.97, "O210–Zn264": 1.92}, "broken_bonds_angstrom": {"Zn37–O210": 3.64, "O70–Hf153": 3.01, "O81–Hf174": 3.04, "O119–Hf171": 3.06, "Hf144–O200": 3.32, "Hf158–O213": 4.27}}, {"eV_higher": 1.16, "net_spin_moment_mu_B": 0, "new_bonds_angstrom": {"O77–O136": 1.48, "O81–O213": 1.49, "O117–Zn264": 2.03, "O136–Hf164": 2.32, "Hf154–O213": 2.15, "Hf158–O210": 2.09, "O199–Zn264": 1.97, "O210–Zn264": 1.94, "O213–Zn264": 2.08}, "broken_bonds_angstrom": {"Zn37–O210": 3.52, "Hf158–O213": 3.7}}, {"eV_higher": 1.38, "net_spin_moment_mu_B": 0, "new_bonds_angstrom": {"O77–O136": 1.48, "O117–Zn264": 2.03, "O136–Hf164": 2.31, "Hf158–O210": 2.3, "O199–Zn264": 2.05, "O210–Zn264": 1.99, "O213–Zn264": 1.9}, "broken_bonds_angstrom": {"Zn37–O210": 3.06}}]}}, {"charge": "+1", "formation_energy_eV": {"HSE06": 7.94, "HISS": 7.96, "r²SCAN": 8.94}, "in_HSE06": {"net_spin_moment_mu_B": 1, "atoms": [{"atom": "Zn264", "bonds_angstrom": {"O213": 1.95, "O199": 2.006, "O210": 2.037, "O117": 2.043}, "bond_angles_degrees": [70.1, 82.8, 96.5, 111.1, 154.2, 178.3], "iao_charge": 1.53}, {"atom": "O213", "bonds_angstrom": {"Zn264": 1.95, "Hf158": 2.071}, "bond_angles_degrees": [115.4], "iao_charge": -0.65, "iao_charge_in_the_clean_stack": -0.74}, {"atom": "Zn37", "bonds_angstrom": {"O117": 1.941, "O137": 2.01, "O220": 2.034, "O127": 2.038}, "bond_angles_degrees": [99.7, 103.4, 106.1, 109.4, 111.7, 124.7], "iao_charge": 1.49, "iao_charge_in_the_clean_stack": 1.5}, {"atom": "O210", "bonds_angstrom": {"Hf175": 1.987, "Zn264": 2.037, "Hf158": 2.209}, "bond_angles_degrees": [102.3, 106.3, 138.1], "iao_charge": -0.86, "iao_charge_in_the_clean_stack": -0.84}, {"atom": "Hf181", "bonds_angstrom": {"O233": 1.954, "O258": 1.995, "O72": 2.044, "O82": 2.064, "O212": 2.146, "O237": 2.517}, "iao_charge": 1.5, "iao_charge_in_the_clean_stack": 1.53}, {"atom": "O251", "bonds_angstrom": {"Hf159": 2.089, "Hf161": 2.214, "Hf172": 2.238}, "bond_angles_degrees": [95.7, 104.7, 155.0], "iao_charge": -0.81, "iao_charge_in_the_clean_stack": -0.84}], "new_bonds_angstrom": {"O77–O136": 1.45, "O117–Zn264": 2.04, "O136–Hf164": 2.32, "Hf158–O210": 2.21, "Hf181–O237": 2.52, "O199–Zn264": 2.01, "O210–Zn264": 2.04, "O213–Zn264": 1.95}, "broken_bonds_angstrom": {"Zn37–O210": 3.25, "Hf181–O251": 2.89}, "largest_move_of_a_host_atom_angstrom": {"within 5 Å": 1.06, "beyond": 0.34}, "hirshfeld_spins": {"O213": 0.72, "O210": 0.18}, "hyperfine_couplings_MHz": [{"atom": "O213", "isotope": "O-17", "isotropic": -41.1, "principal_values": [-281.3, 78.3, 79.7]}, {"atom": "O210", "isotope": "O-17", "isotropic": -56.7, "principal_values": [-121.2, -25.1, -23.9]}, {"atom": "Zn264", "isotope": "Zn-67", "isotropic": -35.0, "principal_values": [-39.2, -35.2, -30.7]}, {"atom": "O258", "isotope": "O-17", "isotropic": -15.0, "principal_values": [-30.1, -7.5, -7.4]}], "localised_orbitals": [{"eV": 2.58, "spin": "down", "filling": 0.0, "share_on_the_near_atoms": 0.94, "largest_shares": {"O213": 0.64, "O210": 0.17}}], "included_correction_for_periodic_images_eV": 0.02, "near_atoms_angstrom": {"Zn264": [-0.36, -0.25, -0.12], "O213": [-0.09, 1.0, 1.36], "O210": [-1.33, 1.51, -0.5], "O199": [0.54, -2.0, 0.24], "O117": [-0.21, -0.86, -2.06], "O81": [2.24, 0.94, -0.89], "Zn32": [1.71, -0.48, -2.39], "O125": [2.32, -0.9, 2.03], "Hf167": [0.05, -2.89, -1.54], "Hf158": [-1.39, 2.61, 1.41], "O192": [-1.87, -2.73, -0.75], "O233": [-2.31, -1.59, 1.97], "Hf154": [3.4, 0.32, 0.72], "O258": [-0.02, -0.36, 3.59], "O77": [-3.27, 0.96, 1.16], "Zn37": [-1.36, -0.01, -3.38], "O136": [-3.65, -0.19, 0.38], "Hf175": [-1.26, 2.97, -1.84], "Hf181": [-1.3, -1.89, 3.62], "O127": [-3.21, -0.73, -2.93], "Hf161": [-3.21, -2.94, 0.7], "O220": [-1.41, 1.99, -3.76], "O72": [-2.58, -0.4, 4.18], "O82": [0.24, -3.26, 3.78], "O137": [-0.77, -0.98, -5.03], "O251": [-2.24, -4.23, 2.22], "Hf159": [-0.63, -5.15, 3.17], "O237": [-0.78, -1.18, 5.97], "O212": [-2.48, -2.88, 5.12], "Hf172": [-3.88, 5.24, 2.28]}}, "change of HSE06's formation energy in a cell of twice the area, eV": 0.06, "higher_forms_without_the_electronic_search": {"r²SCAN": [{"eV_higher": 0.29, "net_spin_moment_mu_B": 1, "new_bonds_angstrom": {"O77–O136": 1.48, "O94–Hf153": 2.57, "O136–Hf164": 2.31, "Hf156–O213": 2.59, "Hf158–O210": 2.13, "Hf163–O213": 2.33, "Hf172–O250": 2.33, "O192–Zn264": 2.28, "O199–Zn264": 2.03, "O210–Zn264": 1.99, "O233–Zn264": 2.12}, "broken_bonds_angstrom": {"Zn37–O210": 3.42, "O70–Hf153": 3.08, "O119–Hf171": 3.08, "O136–Hf161": 2.89, "Hf172–O251": 3.18}}]}}, {"charge": "0", "formation_energy_eV": {"HSE06": 9.19, "HISS": 9.75, "r²SCAN": 9.35}, "in_HSE06": {"net_spin_moment_mu_B": 0, "atoms": [{"atom": "Zn264", "bonds_angstrom": {"O213": 1.878, "O210": 1.963, "O199": 1.97}, "bond_angles_degrees": [96.6, 126.1, 134.7], "iao_charge": 1.5}, {"atom": "Zn37", "bonds_angstrom": {"O117": 1.923, "O210": 2.016, "O127": 2.023, "O220": 2.117}, "bond_angles_degrees": [87.5, 94.2, 105.6, 107.1, 113.6, 137.2], "iao_charge": 1.5, "iao_charge_in_the_clean_stack": 1.5}, {"atom": "O137", "bonds_angstrom": {"Zn28": 1.906, "In14": 2.119, "In21": 2.237}, "bond_angles_degrees": [91.6, 111.0, 135.4], "iao_charge": -1.04, "iao_charge_in_the_clean_stack": -1.09}, {"atom": "Hf181", "bonds_angstrom": {"O233": 1.944, "O258": 1.976, "O72": 2.041, "O82": 2.072, "O212": 2.14, "O237": 2.553}, "iao_charge": 1.49, "iao_charge_in_the_clean_stack": 1.53}, {"atom": "O251", "bonds_angstrom": {"Hf159": 2.067, "Hf161": 2.22, "Hf172": 2.244}, "bond_angles_degrees": [96.1, 106.1, 153.9], "iao_charge": -0.81, "iao_charge_in_the_clean_stack": -0.84}], "new_bonds_angstrom": {"O77–O136": 1.45, "O136–Hf164": 2.29, "Hf181–O237": 2.55, "O199–Zn264": 1.97, "O210–Zn264": 1.96, "O213–Zn264": 1.88}, "broken_bonds_angstrom": {"Zn37–O137": 2.56, "Hf181–O251": 2.93}, "largest_move_of_a_host_atom_angstrom": {"within 5 Å": 1.05, "beyond": 0.37}, "included_correction_for_periodic_images_eV": -0.02, "near_atoms_angstrom": {"Zn264": [0.0, 0.0, 0.0], "O213": [-0.07, 1.23, 1.42], "O210": [-1.16, 1.01, -1.23], "O199": [0.61, -1.87, 0.11], "O81": [2.15, 0.84, -0.88], "O117": [-0.1, -1.3, -2.6], "Zn32": [1.72, -0.59, -2.44], "O125": [2.28, -0.9, 2.01], "Zn37": [-1.39, 0.07, -3.0], "Hf167": [0.03, -2.97, -1.53], "Hf158": [-1.35, 2.61, 1.59], "O192": [-1.87, -2.75, -0.75], "O233": [-2.32, -1.61, 1.99], "Hf154": [3.4, 0.29, 0.7], "O77": [-3.22, 0.96, 1.06], "Hf175": [-1.26, 2.84, -1.91], "O136": [-3.67, -0.24, 0.39], "O258": [-0.03, -0.37, 3.69], "Hf181": [-1.32, -1.87, 3.63], "O127": [-3.22, -0.79, -2.91], "Hf161": [-3.22, -2.95, 0.68], "O220": [-1.4, 1.98, -3.9], "O72": [-2.58, -0.37, 4.2], "O82": [0.24, -3.24, 3.75], "O251": [-2.26, -4.25, 2.2], "O137": [-0.87, -1.07, -5.22], "Zn28": [-0.41, -2.82, -4.63], "In14": [0.86, 0.14, -5.4], "Hf159": [-0.64, -5.1, 3.17], "O237": [-0.83, -1.16, 6.04], "O212": [-2.49, -2.86, 5.13], "Hf172": [-3.9, 5.22, 2.26], "In21": [-2.4, -1.88, -6.64]}}, "change of HSE06's formation energy in a cell of twice the area, eV": 0.09, "higher_forms_without_the_electronic_search": {"r²SCAN": [{"eV_higher": 0.03, "net_spin_moment_mu_B": 0, "new_bonds_angstrom": {"O77–O136": 1.48, "O81–Zn264": 2.19, "O136–Hf164": 2.31, "Hf156–O213": 2.77, "Hf158–O210": 2.21, "Hf163–O213": 2.64, "O199–Zn264": 1.99, "O210–Zn264": 2.02, "O213–Zn264": 1.99}, "broken_bonds_angstrom": {"Zn37–O210": 3.25, "Hf181–O251": 2.88}}, {"eV_higher": 0.08, "net_spin_moment_mu_B": 0, "new_bonds_angstrom": {"O77–O136": 1.49, "O136–Hf164": 2.26, "Hf156–O213": 2.71, "Hf158–O210": 2.21, "O199–Zn264": 1.99, "O210–Zn264": 2.18, "O213–Zn264": 1.94, "O233–Zn264": 2.07}, "broken_bonds_angstrom": {"Zn37–O210": 3.24, "O119–Hf171": 2.99, "Hf164–O233": 2.93}}, {"eV_higher": 0.4, "net_spin_moment_mu_B": 2, "new_bonds_angstrom": {"O136–Hf164": 2.28, "O199–Zn264": 2.02, "O210–Zn264": 1.98, "O213–Zn264": 1.98, "O233–Zn264": 2.08}, "broken_bonds_angstrom": {"Zn37–O137": 2.51}}, {"eV_higher": 1.28, "net_spin_moment_mu_B": 0, "new_bonds_angstrom": {"O77–Zn264": 2.18, "O136–Zn264": 1.89, "O210–Zn264": 1.91, "O213–Zn264": 1.84, "O233–Zn264": 2.04}}, {"eV_higher": 1.56, "net_spin_moment_mu_B": 0, "new_bonds_angstrom": {"O117–Zn264": 2.15, "O136–Zn264": 2.07, "O210–Zn264": 1.96, "O213–Zn264": 1.88}}]}}, {"charge": "−1", "formation_energy_eV": {"HSE06": 11.11, "HISS": 12.06, "r²SCAN": 10.18}, "in_HSE06": {"net_spin_moment_mu_B": 1, "atoms": [{"atom": "Zn264", "bonds_angstrom": {"O136": 1.957, "O213": 1.978, "O210": 2.066, "O117": 2.096}, "bond_angles_degrees": [70.1, 93.1, 100.9, 101.5, 122.1, 135.7], "iao_charge": 1.54}, {"atom": "O213", "bonds_angstrom": {"Zn264": 1.978, "Hf158": 2.103}, "bond_angles_degrees": [107.5], "iao_charge": -0.63, "iao_charge_in_the_clean_stack": -0.74}, {"atom": "Zn37", "bonds_angstrom": {"O117": 1.957, "O127": 2.025, "O137": 2.034, "O220": 2.041}, "bond_angles_degrees": [100.2, 101.4, 103.2, 110.3, 113.9, 124.8], "iao_charge": 1.48, "iao_charge_in_the_clean_stack": 1.5}, {"atom": "O210", "bonds_angstrom": {"Hf175": 1.945, "Zn264": 2.066, "Hf158": 2.183}, "bond_angles_degrees": [101.5, 107.3, 138.8], "iao_charge": -0.84, "iao_charge_in_the_clean_stack": -0.84}, {"atom": "Hf150", "bonds_angstrom": {"O80": 2.002, "O195": 2.018, "O191": 2.038, "O239": 2.081, "O245": 2.27, "O234": 2.366}, "iao_charge": 1.54, "iao_charge_in_the_clean_stack": 1.57}, {"atom": "O196", "bonds_angstrom": {"Hf163": 2.085, "Hf159": 2.091, "Hf158": 2.139}, "bond_angles_degrees": [107.0, 124.6, 127.9], "iao_charge": -0.78, "iao_charge_in_the_clean_stack": -0.8}], "new_bonds_angstrom": {"O117–Zn264": 2.1, "O136–Zn264": 1.96, "Hf158–O210": 2.18, "O210–Zn264": 2.07, "O213–Zn264": 1.98}, "broken_bonds_angstrom": {"Zn37–O210": 3.34, "Hf150–O196": 2.98}, "largest_move_of_a_host_atom_angstrom": {"within 5 Å": 1.11, "beyond": 0.37}, "hirshfeld_spins": {"O213": 0.78, "O210": 0.14}, "hyperfine_couplings_MHz": [{"atom": "O213", "isotope": "O-17", "isotropic": -43.9, "principal_values": [-296.3, 81.4, 83.3]}, {"atom": "O210", "isotope": "O-17", "isotropic": -45.3, "principal_values": [-97.6, -19.6, -18.7]}, {"atom": "Zn264", "isotope": "Zn-67", "isotropic": -25.3, "principal_values": [-27.8, -25.9, -22.2]}, {"atom": "O258", "isotope": "O-17", "isotropic": -12.2, "principal_values": [-25.0, -5.8, -5.7]}], "included_correction_for_periodic_images_eV": 0.04, "near_atoms_angstrom": {"Zn264": [-1.25, -0.27, -0.13], "O213": [-0.31, 0.89, 1.17], "O117": [-0.37, -0.84, -1.95], "O199": [0.49, -2.23, 0.25], "O210": [-1.69, 1.72, -0.51], "O81": [2.41, 0.96, -0.9], "Zn32": [1.59, -0.45, -2.22], "O125": [2.31, -0.94, 2.01], "O136": [-3.09, -0.85, -0.42], "O233": [-2.33, -1.39, 1.84], "Hf167": [0.03, -2.92, -1.54], "Hf158": [-1.52, 2.58, 1.49], "Hf154": [3.47, 0.26, 0.76], "Zn37": [-1.38, 0.03, -3.38], "O192": [-1.88, -3.15, -0.88], "Hf175": [-1.23, 3.11, -1.78], "O77": [-3.36, 1.23, 1.47], "O195": [-0.45, 3.87, -0.04], "O220": [-1.41, 2.04, -3.72], "O127": [-3.22, -0.79, -3.12], "O196": [-0.16, 3.92, 2.47], "O80": [0.64, -4.62, 1.51], "Hf163": [1.75, 3.4, 3.12], "O245": [2.87, 4.07, -1.02], "O191": [0.74, -4.85, -1.62], "O234": [2.9, -4.31, 0.05], "O137": [-0.78, -0.96, -5.05], "Hf150": [1.16, 5.09, 0.07], "O239": [2.49, 4.36, 1.49], "Hf159": [-0.56, -5.16, 3.19]}}, "change of HSE06's formation energy in a cell of twice the area, eV": 0.09, "higher_forms_without_the_electronic_search": {"HSE06": [{"eV_higher": 0.11, "net_spin_moment_mu_B": 1, "new_bonds_angstrom": {"In21–O137": 2.19, "O136–Hf164": 2.23, "O199–Zn264": 2.04, "O210–Zn264": 2.06, "O213–Zn264": 1.91, "O233–Zn264": 2.13}, "broken_bonds_angstrom": {"Zn37–O137": 2.79}}], "r²SCAN": [{"eV_higher": 0.04, "net_spin_moment_mu_B": 1, "new_bonds_angstrom": {"O136–Hf164": 2.24, "O199–Zn264": 2.04, "O210–Zn264": 1.99, "O213–Zn264": 1.99, "O233–Zn264": 2.06}, "broken_bonds_angstrom": {"Zn37–O137": 2.67}}, {"eV_higher": 0.1, "net_spin_moment_mu_B": 1, "new_bonds_angstrom": {"O117–Zn264": 2.11, "O136–Zn264": 1.96, "Hf158–O210": 2.2, "O210–Zn264": 2.07, "O213–Zn264": 1.96}, "broken_bonds_angstrom": {"Zn37–O210": 3.32, "Hf150–O196": 2.99}}]}}, {"charge": "−2", "formation_energy_eV": {"HSE06": 12.63, "HISS": 14.23, "r²SCAN": 10.89}, "in_HSE06": {"net_spin_moment_mu_B": 0, "atoms": [{"atom": "Zn264", "bonds_angstrom": {"O213": 1.908, "O210": 2.057, "O199": 2.069, "O233": 2.116}, "bond_angles_degrees": [90.2, 93.9, 104.2, 121.5, 123.9, 124.0], "iao_charge": 1.51}, {"atom": "Zn37", "bonds_angstrom": {"O117": 1.913, "O210": 1.968, "O127": 2.0, "O220": 2.139}, "bond_angles_degrees": [90.4, 100.9, 109.2, 110.1, 112.3, 129.7], "iao_charge": 1.5, "iao_charge_in_the_clean_stack": 1.5}, {"atom": "O137", "bonds_angstrom": {"Zn28": 1.892, "In14": 2.099, "In21": 2.184}, "bond_angles_degrees": [93.8, 111.2, 140.7], "iao_charge": -1.03, "iao_charge_in_the_clean_stack": -1.09}], "new_bonds_angstrom": {"In21–O137": 2.18, "O136–Hf164": 2.21, "O199–Zn264": 2.07, "O210–Zn264": 2.06, "O213–Zn264": 1.91, "O233–Zn264": 2.12}, "broken_bonds_angstrom": {"Zn37–O137": 2.87}, "largest_move_of_a_host_atom_angstrom": {"within 5 Å": 0.99, "beyond": 0.37}, "included_correction_for_periodic_images_eV": 0.12, "near_atoms_angstrom": {"Zn264": [-0.61, -0.27, 0.42], "O210": [-1.23, 1.0, -1.08], "O213": [-0.11, 1.24, 1.49], "O199": [0.59, -1.92, 0.13], "O81": [2.28, 0.88, -0.95], "O233": [-2.01, -1.31, 1.63], "O117": [-0.08, -1.26, -2.67], "Zn32": [1.71, -0.54, -2.37], "Zn37": [-1.43, 0.08, -2.81], "O125": [2.32, -0.88, 1.97], "Hf167": [0.08, -2.93, -1.58], "O192": [-1.84, -2.64, -0.88], "Hf158": [-1.43, 2.6, 1.64], "Hf154": [3.43, 0.33, 0.66], "Hf175": [-1.26, 2.83, -1.83], "O77": [-3.13, 1.4, 1.43], "O136": [-3.94, -0.62, 0.26], "O127": [-3.23, -0.8, -2.92], "O220": [-1.39, 1.96, -3.83], "In14": [0.84, 0.12, -5.36], "Zn28": [-0.38, -2.86, -4.68], "O137": [-0.83, -1.15, -5.33], "In21": [-2.4, -1.91, -6.65]}}, "change of HSE06's formation energy in a cell of twice the area, eV": 0.05, "higher_forms_without_the_electronic_search": {"HSE06": [{"eV_higher": 0.07, "net_spin_moment_mu_B": 0, "new_bonds_angstrom": {"In21–O137": 2.19, "O136–Hf164": 2.24, "Hf158–O210": 2.37, "O199–Zn264": 1.94, "O213–Zn264": 1.84, "O233–Zn264": 2.0}, "broken_bonds_angstrom": {"Zn37–O137": 3.52, "Hf150–O196": 3.01}}], "r²SCAN": [{"eV_higher": 0.15, "net_spin_moment_mu_B": 0, "new_bonds_angstrom": {"O136–Hf164": 2.25, "Hf158–O210": 2.39, "O199–Zn264": 1.93, "O213–Zn264": 1.84, "O233–Zn264": 2.0}, "broken_bonds_angstrom": {"Zn37–O137": 3.48, "Hf150–O196": 3.0}}, {"eV_higher": 0.23, "net_spin_moment_mu_B": 0, "new_bonds_angstrom": {"O131–Hf175": 2.58, "O136–Hf164": 2.28, "Hf156–O213": 2.76, "Hf158–O210": 2.22, "Hf163–O213": 2.09, "O199–Zn264": 2.04, "O210–Zn264": 1.93, "O233–Zn264": 2.06}, "broken_bonds_angstrom": {"Zn37–O210": 3.31}}, {"eV_higher": 0.28, "net_spin_moment_mu_B": 0, "new_bonds_angstrom": {"O117–Zn264": 2.17, "O131–Hf175": 2.65, "O136–Zn264": 1.99, "Hf156–O213": 2.73, "Hf158–O210": 2.15, "Hf163–O213": 2.08, "O199–Zn264": 2.09, "O210–Zn264": 1.94}, "broken_bonds_angstrom": {"Zn37–O210": 3.42}}, {"eV_higher": 0.37, "net_spin_moment_mu_B": 0, "new_bonds_angstrom": {"O136–Zn264": 1.97, "O210–Zn264": 1.99, "O213–Zn264": 1.9, "O233–Zn264": 2.14}, "broken_bonds_angstrom": {"Zn37–O137": 2.84, "Hf150–O196": 2.93}}, {"eV_higher": 0.5, "net_spin_moment_mu_B": 0, "new_bonds_angstrom": {"O131–Hf175": 2.72, "O136–Hf164": 2.23, "Hf156–O213": 2.78, "Hf163–O213": 2.14, "O192–Zn264": 2.23, "O199–Zn264": 2.03, "O210–Zn264": 1.91, "O233–Zn264": 1.99}, "broken_bonds_angstrom": {"Zn37–O137": 2.56}}]}}], "to_add_to_HSE06's_formation_energies_eV": {"with Hf from amorphous HfO₂ that is in equilibrium with the element O": -10.39}, "charges_tried_and_not_held": {"r²SCAN": {"+4": "a hole lay in the stack's own filled states, wholly or in part", "+3": "a hole lay in the stack's own filled states, wholly or in part"}}, "agreement_of_the_functionals": {"formation_energies_of_one_sign": "5 of 5"}, "run_times": ["r²SCAN relaxation in our DFT code, 21 runs (263 atoms): 108 to 2,650 s each on 16 vCPUs (AMD EPYC, Intel Xeon).", "search of the defect's forms with the learned potential PET-MAD, 2 runs (263 atoms): 314 to 544 s each on 16 vCPUs (AMD EPYC, Intel Xeon).", "r²SCAN single point with a search for lower states in our DFT code (263 atoms): 173 s on 32 vCPUs (AMD EPYC).", "r²SCAN rough single points on the proposed forms in our DFT code, 9 runs (263 atoms): 124 to 527 s each on 16 vCPUs (AMD EPYC, AMD EPYC 9755, Intel Xeon).", "relaxations with a learned potential, and not DFT, 10 runs (263 atoms): 9 to 25 s each on one shared H100.", "r²SCAN relaxation in our DFT code, 24 runs (263 atoms): 16 to 52 s each on one H100.", "r²SCAN single point with a search for lower states in our DFT code, 7 runs (263 atoms): 18 to 24 s each on one H100.", "HSE06 relaxation in our DFT code, 2 runs (263 to 526 atoms): 42 to 44 s each on one H200.", "HSE06 single point with a search for lower states in our DFT code (263 atoms): 1,211 s on 32 vCPUs (AMD EPYC).", "HSE06 relaxation in our DFT code, 14 runs (263 to 526 atoms): 28 to 210 s each on one H100.", "HSE06 single point with a search for lower states in our DFT code, 8 runs (263 atoms): 63 to 125 s each on one H100.", "HISS single point with a search for lower states in our DFT code, 5 runs (263 atoms): 81 to 103 s each on one H100.", "HISS single point with a search for lower states in our DFT code (263 atoms): 1,617 s on 32 vCPUs (AMD EPYC).", "TASK single point with a search for lower states in our DFT code, 5 runs (263 atoms): 19 to 24 s each on one H100.", "TASK single point with a search for lower states in our DFT code (263 atoms): 174 s on 32 vCPUs (AMD EPYC)."]}